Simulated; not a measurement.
{"formula": "ZnScAlS4", "space_group": "Imma", "property": "orbital make-up of the electronic states", "method": {"name": "r²SCAN, with Löwdin's projections of the states", "program": "our DFT code", "known_error": "In our tests on 61 crystals, our DFT code and VASP agreed within 0.05 eV on a centre and 1 point on a share nine times in ten, but another choice of orbitals often changes a share by 10 to 60% of itself, and typically moves a centre by 0.1 eV, or by 0.3 for an early metal's d and 0.7 for a metal's p."}, "notes": ["Our DFT code projects the states on free atoms' orbitals, made orthogonal by Löwdin's method, and our own script averages over energy, so counts and shares are approximate.", "A shell's centre is the mean energy of the middle 80% of its filled states, over all its element's atoms, and its marks are the means around their 10% and 90% points. Its count includes its share of the bonds, so a formally empty shell has one too.", "In our tests against measurement (in arXiv:1505.05245 and arXiv:2007.11150), r²SCAN put the d states of Zn and Cd 1.6 to 3.2 eV too high.", "Energies are from the valence-band top, and states are counted down to −17 eV. A shell may have gaps between its marks, so its centre is a mean and needn't be a level. Weight in a distant band can pull a mark far out, and the centre too.", "The shares of the highest filled and the lowest empty state are means over any states that are degenerate with them. Those within 0.3 eV can differ, since a flatter band nearby can outweigh that state.", "The rest of the states lies in shells that aren't named, such as most elements' outer s, or in no orbital, as between the atoms. Most metals' empty p shells aren't projected on, so their neighbours' counts and shares take in part of that weight.", "The d shell of Sc is wide enough to take in part of the neighbours' states, so its weight in the filled states can be too high.", "The remaining notes are on the crystal's structure and ground state.", "The gap in r²SCAN is typically 20 to 30% too narrow, by our tests."], "structure": {"cell": {"a": 7.251, "b": 7.246, "c": 10.311}, "sites": [["Zn", "4e", 0, 0.25, 0.6263], ["Sc", "4c", 0.25, 0.25, 0.25], ["Al", "4a", 0, 0, 0], ["S", "8h", 0, 0.0051, 0.2365], ["S", "8i", 0.2276, 0.25, 0.0012]], "relaxed_in": "r²SCAN", "starting_structure": "a calculated one from the Alexandria database"}, "values": {"filled_shells": {"Zn 3d": {"electrons_per_atom": 10.0, "centre_eV": -6.42, "lower_mark_eV": -6.7, "upper_mark_eV": -5.7}, "Sc 3d": {"electrons_per_atom": 1.6, "centre_eV": null, "lower_mark_eV": null, "upper_mark_eV": -1.2}, "Al 3p": {"electrons_per_atom": 1.7, "centre_eV": null, "lower_mark_eV": null, "upper_mark_eV": -2.2}, "S 3p": {"electrons_per_atom": 4.9, "centre_eV": -2.46, "lower_mark_eV": -5.1, "upper_mark_eV": -0.9}}, "shares_within_0.3_eV_of_the_valence_band_top_percent": {"S 3p": 94, "Zn 3d": 2, "Sc 3d": 2, "Al 3p": 1, "the rest": 2}, "shares_within_0.3_eV_of_the_conduction_band_bottom_percent": {"Sc 3d": 65, "S 3p": 4, "the rest": 31}, "shares_of_the_highest_filled_state_percent": {"S 3p": 97, "Zn 3d": 2, "the rest": 1}, "shares_of_the_lowest_empty_state_percent": {"Sc 3d": 64, "S 3p": 1, "the rest": 35}}, "ground_state": {"method": "r²SCAN", "program": "our DFT code", "energy_above_hull_meV_per_atom": 38, "magnetic_order": "none"}, "notes_on_the_results": {"notes": ["Part of Sc 3d lies far down, among the s bands, which pull its lower mark down to −10.0 eV, and can pull its centre too, which comes out at −2.95 eV, so neither is given as a value.", "Part of Al 3p lies far down, among the s bands, which pull its lower mark down to −12.8 eV, and can pull its centre too, which comes out at −7.11 eV, so neither is given as a value."]}, "run_times": {"this_property": ["Our DFT code, r²SCAN single point with density of states (14 atoms, 5×5×5 k-mesh, 11×11×11 k-mesh for the density of states): 23 s on 16 vCPUs (AMD EPYC)."]}}